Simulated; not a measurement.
{"formula": "Ag3IrF6", "space_group": "P2_1/c", "property": "effective masses", "method": {"name": "r²SCAN without spin–orbit coupling or phonons, as the bare bands' conductivity masses, averaged over each edge's carriers at 300 K", "program": "The DFT code and BoltzTraP2 26.3.1"}, "notes": ["A carrier's mass is the harmonic mean over directions.", "The distance to the next band is the least at one k-point, among the states within 0.1 eV of the edge.", "A density-of-states mass gives the effective density of states at 300 K, and can lie under the conductivity mass where a band isn't parabolic.", "Spin–orbit coupling on its heavy atoms can change the masses markedly.", "The remaining notes are on the crystal's structure and ground state.", "The ground state's two gaps alone don't show whether spin–orbit coupling has inverted the bands.", "r²SCAN puts Cu's and Ag's filled d levels too high, so such a compound's gap is typically 1 to 2 eV too narrow, and can close.", "With spin–orbit coupling a gap in r²SCAN is usually too narrow, unless the bands are inverted, so it needn't be nearer the real one than the gap without."], "caution": "Some of these results are doubtful; see the notes after them.", "values": {"electron_mass_mₑ": 0.52, "electron_masses_by_direction_mₑ": {"along b": 0.48, "normal to the bc plane": 0.52, "along c": 0.56}, "electron_density_of_states_mass_mₑ": 0.52, "effective_density_of_conduction_states_at_300_K_per_cm3": 9.3e+18, "conduction_bottom_at": "Γ", "distance_to_the_next_conduction_band_eV": 1.53, "hole_mass_mₑ": 13, "hole_masses_by_direction_mₑ": {"at 5° from the normal to the ab plane": 8.6, "at 5° from a": 16, "along b": 17}, "hole_density_of_states_mass_mₑ": 9.0, "effective_density_of_valence_states_at_300_K_per_cm3": 6.7e+20, "valence_top_at": "Γ", "distance_to_the_next_valence_band_eV": 0.0}, "structure": {"cell": {"a": 5.814, "b": 6.18, "c": 9.292, "beta": 121.28}, "sites": [["Ag", "2a", 0, 0, 0], ["Ag", "4e", 0.2051, 0.0749, 0.7459], ["Ir", "2d", 0.5, 0, 0.5], ["F", "4e", 0.165, 0.1617, 0.4493], ["F", "4e", 0.2568, 0.7389, 0.4172], ["F", "4e", 0.4104, 0.062, 0.2634]], "relaxed_in": "r²SCAN", "starting_structure": "a calculated one from the Alexandria database"}, "ground_state": {"method": "r²SCAN", "program": "dft", "energy_above_hull_meV_per_atom": 13, "magnetic_order": "none"}, "notes_on_the_results": {"notes": ["The gap of these bands, 0.56 eV, is well under HSE06's with spin–orbit coupling, 1.64, so their edges may be other states than the real ones, or have other shapes."], "on_the_method": {"known_error": "We have no test on bands as narrow as its holes', whose masses depend strongly on the functional, and whose real carriers often hop as small polarons."}}, "run_times": {"this_property": ["r²SCAN single point with band energies, 5 runs (20 atoms, 90 k-points): from 12 s (bands at 63 k-points) to 24 s (bands at 320 k-points) on 16 vCPUs (AMD EPYC), summing to 94 s.", "BoltzTraP2, band interpolation and Boltzmann transport (20 atoms, 7 bands, 362 irreducible k-points): 10 s on 4 vCPUs (AMD EPYC).", "Together these used 26 vCPU-minutes."]}}